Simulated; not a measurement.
{"formula": "NdP3O9·3H2O", "space_group": "P-6", "property": "relaxed structure and formation energy", "method": {"name": "r²SCAN", "program": "our DFT code", "known_error": "On compounds of trivalent lanthanides with 4f in the core in our tests, it missed measured volumes by 1.5% and five formation enthalpies by 0.1 eV per atom on average. Its competing phases and elements may have used one too. Put on one zero, their energies agreed within 0.13 meV per atom in nine of ten, but about one magnetic run in fifty ended in another state."}, "notes": ["The hull is built from a list of measured and predicted phases of these elements, in the same method. Most of those were relaxed by a learned potential and then loosely by DFT, which in a few left the potential's cell as it was.", "The formation energy leaves out zero-point energy, which matters with so much hydrogen.", "A label such as O1 counts that element's sites, in the structure's order.", "Our list of phases has no other structure of this formula, so none was compared.", "Nd is calculated as trivalent, with its 4f electrons held in the core, so their moment and levels are left out. Its PAW file is pslibrary's, regenerated with an added f projector that was set by agreement with VASP.", "Holding 4f in the core leaves false steps in formation energy from one lanthanide to the next. In our tests against measurement, and relative to La₂O₃, the sesquioxides in plain r²SCAN are bound too weakly by 0.4 eV for each Pr, 0.25 for Nd and 0.1 for Sm, and too strongly by up to 0.1 for Tb to Er and 0.2 for Tm. Gd's and Lu's, with 4f in the valence, are 0.15 and 0.2 too weak on that scale. The steps are smaller in alloys. The energy above the hull mostly cancels these steps. A frozen 4f shell overstates the lanthanides' contraction. In our r²SCAN tests against measured cells, insulators' volumes were typically 2% too large with Pr or Nd and 1 to 2% too small with Dy to Tm, against 0.5% too large with Y, La or Lu.", "The gap in r²SCAN is usually too narrow, but the 4f levels that are left out, above all Pr's and Tb's, can really lie inside a wide gap, and make the real one narrower still."], "structure": {"cell": {"a": 6.657, "c": 6.105}, "sites": [["Nd", "1a", 0, 0, 0], ["H", "6l", 0.0402, 0.4909, 0.1249], ["P", "3k", 0.3848, 0.2772, 0.5], ["O", "3j", 0.0324, 0.3977, 0], ["O", "3k", 0.4764, 0.0964, 0.5], ["O", "6l", 0.2653, 0.2595, 0.2894]], "relaxed_in": "r²SCAN", "before_relaxation": {"source": "a calculated one from the Materials Project", "space_group": "P-6", "cell": {"a": 6.796, "c": 6.089}, "sites": [["Nd", "1a", 0, 0, 0], ["H", "6l", 0.0673, 0.5102, 0.1254], ["P", "3k", 0.386, 0.2696, 0.5], ["O", "3j", 0.0645, 0.4192, 0], ["O", "3k", 0.4832, 0.0967, 0.5], ["O", "6l", 0.2663, 0.2492, 0.2873]]}}, "values": {"formation_energy_eV_per_atom": -2.028, "energy_above_hull_meV_per_atom": 32, "band_gap_eV": 6.14, "gap_is_direct": false, "least_direct_gap_eV": 6.43, "density_g_per_cm3": 3.08, "volume_Å3_per_atom": 10.65, "magnetic_order_without_4f_moments": "none", "dimensions_of_bonding": 3, "is_polar": false, "nearest_neighbours_Å": {"H–O": 0.97, "P–O": 1.49, "Nd–O": 2.48}, "neighbours": {"Nd": "9 O (6 at 2.48 and 3 at 2.55 Å) [NdO₉ tricapped trigonal prism]", "H": "1 O at 0.97 Å, facing 1 O at 2.06 Å (O–H···O 155°)", "P": "4 O (2 at 1.49 and 2 at 1.60 Å)", "O1": "2 H at 0.97 Å (104° apart) and 1 Nd at 2.55 Å", "O2": "2 P at 1.60 Å (137° apart)", "O3": "1 P at 1.49 Å and 1 Nd at 2.48 Å"}, "lowest_mixture_of_other_formulas": [{"formula": "H3PO4", "space_group": "P2_1/c", "share_of_atoms": 0.727, "formation_energy_eV_per_atom": -1.61, "structure_is_from": "the Materials Project"}, {"formula": "NdPO4", "space_group": "P2_1/c", "share_of_atoms": 0.273, "formation_energy_eV_per_atom": -3.257, "structure_is_from": "the Materials Project"}], "energy_above_that_mixture_meV_per_atom": 32}, "notes_on_the_results": {"notes": ["DFT reaches this structure both by itself and after a learned potential has taken the relaxation's first steps. No distortion of lower symmetry was looked for, except any that an order of spins or orbitals brings, so the crystal may be unstable against one.", "Through its 9 O, Nd shares corners with 6 P. Through its 4 O, P shares corners with 2 Nd and 2 P (P–O–P 137°).", "The formation energy is relative to double hcp Nd, H₂ molecules, black P (measured enthalpies usually start from red P or else from white P, which lies higher) and O₂ molecules.", "No moments survive from a start with parallel spins.", "The band gap is indirect, from L to Γ. The least direct gap lies at Γ."]}, "run_times": {"relaxation_and_ground_state": ["The learned potential PET-OMat, first guess at the structure, which DFT may not use (22 atoms): 12 s on 4 vCPUs (AMD EPYC).", "Our DFT code, r²SCAN single point, 3 runs (22 atoms): from 18 s (4×4×4 k-mesh, spin-polarised) to 22 s (6×6×6 k-mesh) on 4 vCPUs (AMD EPYC), summing to 58 s.", "Our DFT code, r²SCAN relaxation (22 atoms, 4×4×4 k-mesh, 8 steps): 10 s on 16 vCPUs (AMD EPYC).", "Our DFT code, r²SCAN relaxation (22 atoms, 36 k-points, 7 steps): 19 s on 4 vCPUs (AMD EPYC).", "Our DFT code, r²SCAN single point with band energies (22 atoms, 4×4×4 k-mesh, bands at 68 k-points): 10 s on 16 vCPUs (AMD EPYC).", "Our DFT code, r²SCAN single point with band energies, 2 runs (22 atoms, 4×4×4 k-mesh): 16 s (bands at 21 k-points) and 20 s (bands at 31 k-points) on 4 vCPUs (AMD EPYC).", "Together these used 14 vCPU-minutes."]}}